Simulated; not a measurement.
{"formula": "La3Ru2Al3", "space_group": "C2/m", "property": "orbital make-up of the electronic states", "method": {"name": "r²SCAN, with Löwdin's projections of the states", "program": "our DFT code", "known_error": "In our tests on 61 crystals, our DFT code and VASP agreed within 0.05 eV on a centre and 1 point on a share nine times in ten, but another choice of orbitals often changes a share by 10 to 60% of itself, and typically moves a centre by 0.1 eV, or by 0.3 for an early metal's d and 0.7 for a metal's p."}, "notes": ["Our DFT code projects the states on free atoms' orbitals, made orthogonal by Löwdin's method, and our own script averages over energy, so counts and shares are approximate.", "A shell's centre is the mean energy of the middle 80% of its filled states, over all its element's atoms, and its marks are the means around their 10% and 90% points. Its count includes its share of the bonds, so a formally empty shell has one too.", "Energies are from the Fermi level, and states are counted down to −12 eV, or −17 for La 5d and Al 3p. A shell may have gaps between its marks, so its centre is a mean and needn't be a level. Weight in a distant band can pull a mark far out, and the centre too.", "Densities of states are of both spins, and are converged to about 5%, except beside narrow peaks and in dips. Those at the Fermi level are averaged over about 0.1 eV, so beside a steep edge they take in its tail.", "The rest of the states lies in shells that aren't named, such as most elements' outer s, or in no orbital, as between the atoms. Most metals' empty p shells aren't projected on, so their neighbours' counts and shares take in part of that weight.", "The d shell of La is wide enough to take in part of the neighbours' states, so its weight in the filled states and at the Fermi level can be too high.", "The f shell of La is empty in the free atom, so its count is mixed in from other states, and its weight in the filled states and at the Fermi level depends much on the projection."], "values": {"filled_shells": {"La 5d": {"electrons_per_atom": 2.2, "centre_eV": -2.1, "lower_mark_eV": -4.8, "upper_mark_eV": -0.4}, "La 4f": {"electrons_per_atom": 0.2, "centre_eV": -1.38, "lower_mark_eV": -3.1, "upper_mark_eV": -0.3}, "Ru 4d": {"electrons_per_atom": 7.4, "centre_eV": -2.15, "lower_mark_eV": -3.7, "upper_mark_eV": -0.8}, "Al 3p": {"electrons_per_atom": 2.0, "centre_eV": -1.84, "lower_mark_eV": -4.6, "upper_mark_eV": -0.4}}, "states_at_the_fermi_level_per_eV_per_atom": 0.5, "mean_states_per_eV_per_atom_in_ranges_from_the_fermi_level": {"−1.5 to 0 eV": 0.87, "−0.3 to 0 eV": 0.58, "0 to 0.3 eV": 0.56, "0 to 1.5 eV": 0.59}, "shares_at_the_fermi_level_percent": {"La 5d": 30, "Al 3p": 28, "Ru 4d": 24, "La 4f": 5, "the rest": 13}, "states_at_the_fermi_level_per_eV_per_atom_of_its_element": {"La 5d": 0.4, "La 4f": 0.073, "Ru 4d": 0.48, "Al 3p": 0.37}}, "structure": {"cell": {"a": 16.12, "b": 4.687, "c": 5.104, "beta": 97.93}, "sites": [["La", "2a", 0, 0, 0], ["La", "4i", 0.1637, 0, 0.5605], ["Ru", "4i", 0.2053, 0, 0.0926], ["Al", "2d", 0, 0.5, 0.5], ["Al", "4i", 0.3556, 0, 0.9621]], "relaxed_in": "r²SCAN", "starting_structure": "a calculated one from the Open Quantum Materials Database"}, "ground_state": {"method": "r²SCAN", "program": "our DFT code", "energy_above_hull_meV_per_atom": 75, "magnetic_order": "none"}, "notes_on_the_results": {"notes": ["Within 1.5 eV of the Fermi level the density of states, per eV and atom and averaged over about 0.1 eV, is highest (1.13) at the lower end of that range. Within 1.5 eV of the Fermi level it is lowest (0.45) at +0.45 eV."]}, "run_times": {"this_property": ["Our DFT code, r²SCAN single point with density of states (8 atoms, 448 k-points, 2,925-point k-mesh for the density of states): 51 s on 16 vCPUs (AMD EPYC)."]}}